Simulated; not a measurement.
{"formula": "PdPtAg2", "space_group": "P6_3/mmc", "property": "orbital make-up of the electronic states", "method": {"name": "r²SCAN, with Löwdin's projections of the states", "program": "our DFT code", "known_error": "In our tests on 61 crystals, our DFT code and VASP agreed within 0.05 eV on a centre and 1 point on a share nine times in ten, but another choice of orbitals often changes a share by 10 to 60% of itself, and typically moves a centre by 0.1 eV, or by 0.3 for an early metal's d and 0.7 for a metal's p."}, "notes": ["Our DFT code projects the states on free atoms' orbitals, made orthogonal by Löwdin's method, and our own script averages over energy, so counts and shares are approximate.", "A shell's centre is the mean energy of the middle 80% of its filled states, over all its element's atoms, and its marks are the means around their 10% and 90% points. Its count includes its share of the bonds, so a formally empty shell has one too.", "Energies are from the Fermi level, and states are counted down to −12 eV. A shell may have gaps between its marks, so its centre is a mean and needn't be a level. Weight in a distant band can pull a mark far out, and the centre too.", "Densities of states are of both spins, and are converged to about 5%, except beside narrow peaks and in dips. Those at the Fermi level are averaged over about 0.1 eV, so beside a steep edge they take in its tail.", "The rest of the states lies in shells that aren't named, such as most elements' outer s, or in no orbital, as between the atoms. Most metals' empty p shells aren't projected on, so their neighbours' counts and shares take in part of that weight.", "These states are calculated without spin–orbit coupling, which would split Pt 5d."], "structure": {"cell": {"a": 2.801, "c": 18.813}, "sites": [["Pd", "2a", 0, 0, 0], ["Pt", "2c", "1/3", "2/3", 0.25], ["Ag", "4f", "1/3", "2/3", 0.6233]], "relaxed_in": "r²SCAN", "starting_structure": "a calculated one from the Alexandria database"}, "values": {"filled_shells": {"Pd 4d": {"electrons_per_atom": 9.4, "centre_eV": -2.19, "lower_mark_eV": -4.4, "upper_mark_eV": -0.7}, "Pt 5d": {"electrons_per_atom": 9.1, "centre_eV": -2.78, "lower_mark_eV": -5.4, "upper_mark_eV": -0.8}, "Ag 4d": {"electrons_per_atom": 9.9, "centre_eV": -4.45, "lower_mark_eV": -5.9, "upper_mark_eV": -2.4}}, "states_at_the_fermi_level_per_eV_per_atom": 0.43, "mean_states_per_eV_per_atom_in_ranges_from_the_fermi_level": {"−1.5 to 0 eV": 1.16, "−0.3 to 0 eV": 0.44, "0 to 0.3 eV": 0.37, "0 to 1.5 eV": 0.31}, "shares_at_the_fermi_level_percent": {"Pd 4d": 41, "Pt 5d": 31, "Ag 4d": 4, "the rest": 24}, "states_at_the_fermi_level_per_eV_per_atom_of_its_element": {"Pd 4d": 0.7, "Pt 5d": 0.54, "Ag 4d": 0.036}}, "ground_state": {"method": "r²SCAN", "program": "our DFT code", "energy_above_hull_meV_per_atom": 7, "magnetic_order": "none"}, "notes_on_the_results": {"notes": ["Within 1.5 eV of the Fermi level the density of states, per eV and atom and averaged over about 0.1 eV, is highest (1.93) at −0.85 eV. Within 1.5 eV of the Fermi level it is lowest (0.28) at the upper end of that range."]}, "run_times": {"this_property": ["Our DFT code, r²SCAN single point with density of states (8 atoms, 675 k-points, 2,916-point k-mesh for the density of states): 15 s on 16 vCPUs (AMD EPYC)."]}}